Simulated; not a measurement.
{"formula": "Na2Cu2ThS4", "space_group": "C2/m", "property": "spin–orbit splittings at the band edges", "method": {"name": "r²SCAN with spin–orbit coupling", "program": "dft", "known_error": "In our tests on 11 semiconductors with no atom heavier than tellurium, r²SCAN's split-off energies were typically 5% under the measured ones (in Carrier and Wei, arXiv:cond-mat/0403409), while its gaps are usually too narrow, and its spin splittings have had only one test against measurement (Sakano et al., arXiv:1205.3005)."}, "notes": ["The bands, and so the gap, were made self-consistent with spin–orbit coupling, with no atom moved.", "The crystal has an inversion, which with time reversal keeps every level twofold, so no band's spins are split.", "The remaining notes are on the crystal's structure and ground state.", "r²SCAN puts Cu's and Ag's filled d levels too high, so such a compound's gap is typically 0.6 to 1.1 eV too narrow, and can close."], "structure": {"cell": {"a": 14.318, "b": 3.926, "c": 7.429, "beta": 115.57}, "sites": [["Na", "4i", 0.1351, 0, 0.5737], ["Cu", "4i", 0.3171, 0, 0.0119], ["Th", "2a", 0, 0, 0], ["S", "4i", 0.2148, 0, 0.1941], ["S", "4i", 0.4885, 0, 0.2564]], "relaxed_in": "r²SCAN", "starting_structure": "a calculated one, made by putting other elements into a structure from the Materials Project or the Crystallography Open Database and relaxing it with the learned potential PET-OMat"}, "values": {"r²SCAN_gap_without_the_coupling_eV": 1.23, "r²SCAN_gap_with_the_coupling_eV": 1.22, "valence_top_at": "Γ", "conduction_bottom_at": "Γ", "valence_spin_splitting_meV": 0, "valence_spin_splitting_coefficient_α_eV_Å": 0, "conduction_spin_splitting_meV": 0, "conduction_spin_splitting_coefficient_α_eV_Å": 0}, "ground_state": {"method": "r²SCAN", "program": "dft", "energy_above_hull_meV_per_atom": 28, "magnetic_order": "none"}, "notes_on_the_results": {"notes": ["Without the coupling, neither edge is a threefold level that lies clear of the other bands, so no split-off energy is given."]}, "run_times": {"this_property": ["r²SCAN+SOC single point with band energies (9 atoms, 48 k-points, with a search for the band edges over many further k-points): 15 s on 16 vCPUs (Intel Xeon)."]}}